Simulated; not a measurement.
{"formula": "CuCr3(PO4)4", "space_group": "Pm", "property": "lattice thermal conductivity", "of": {"temperature_K": 600}, "method": {"name": "the phonons' Boltzmann equation with three-phonon, four-phonon and isotope scattering but none by electrons or spins, and wave-like tunnelling between branches, on forces from r²SCAN+U", "program": "The DFT code, phono3py 4.13 and FourPhonon 1.3, with our own scripts for the force constants", "known_error": "In our test of r²SCAN near 300 K on 44 crystals that are bonded in three dimensions, it lay typically 13% above single crystals' measured values and 50% above polycrystals', and one in ten was off by a factor of 2. None of those was a metal or a magnet, or held hydrogen."}, "notes": ["The crystal is taken as perfectly ordered, and any mixing of its elements on one kind of site, as in a solid solution, would usually lower the conductivity, and greatly if their masses differ widely.", "The conductivity is a mean over directions, for the perfect lattice as it is at 0 K, whether or not that survives to this temperature.", "The force constants were fitted to the forces in 142 randomly displaced supercells, without the long-range forces of Born charges, which need a gap.", "The forces are those of the ferrimagnetic state that was calculated, at 0 K. Heat that the spins carry is left out, and so is their scattering of phonons. That scattering would lower the lattice's part, above all where the spins are disordered.", "The strongest bonds set the cubic forces' share, which says little of a loosely held atom.", "The carriers' medians are weighted by the heat that each mode carries, and that of the free path needn't be the product of the other two. These medians follow whichever modes still carry the heat, so more scattering can raise them.", "Branches are counted from the lowest at each wavevector.", "The phonons' mesh has 315 wavevectors, and a listed mode's share of the heat is that of all its equivalent wavevectors together. The modes nearest Γ also stand for the longer waves that the mesh misses, so their shares, and those of the lowest frequencies, depend on the mesh.", "Tunnelling between branches is in the conductivity, and is left out of the shares of the heat and of the medians.", "An element's sites are numbered in the order in which the structure lists them.", "The heat capacity and the diffusivity too are the vibrations' alone.", "The supercells' electrons are smeared by 0.2 eV, which weakens any anomaly that comes from the Fermi surface.", "Wavevectors q are in the reciprocal axes of the conventional cell.", "The remaining notes are on the crystal's structure and ground state.", "r²SCAN binds monovalent Cu in oxides too weakly against divalent Cu and the metal, by about 0.1 eV for each Cu atom in our test against measurement. So it makes Cu₂O unstable against CuO and Cu, though the real one is stable.", "r²SCAN+U can choose the wrong magnetic order, or give one to a crystal that really has none."], "caution": "Some of these results are doubtful; see the notes after them.", "structure": {"cell": {"a": 4.689, "b": 5.628, "c": 9.693, "beta": 90.45}, "sites": [["Cu", "1a", -0.0637, 0, 0.0265], ["Cr", "1a", 0.3207, 0, 0.5295], ["Cr", "1b", 0.4288, 0.5, 0.0697], ["Cr", "1b", 0.8196, 0.5, 0.5683], ["P", "1a", 0.4801, 0, 0.2101], ["P", "1a", 0.7611, 0, 0.7131], ["P", "1b", 0.2545, 0.5, 0.3853], ["P", "1b", 0.9943, 0.5, 0.8884], ["O", "1a", 0.0781, 0, 0.6875], ["O", "1a", 0.1598, 0, 0.1898], ["O", "1a", 0.5475, 0, 0.3633], ["O", "1a", 0.6968, 0, 0.8648], ["O", "1b", 0.0512, 0.5, 0.7354], ["O", "1b", 0.1879, 0.5, 0.2328], ["O", "1b", 0.5724, 0.5, 0.4099], ["O", "1b", 0.6777, 0.5, 0.9148], ["O", "2c", 0.1021, 0.2891, 0.4632], ["O", "2c", 0.1549, 0.2906, 0.9636], ["O", "2c", 0.6293, 0.215, 0.1369], ["O", "2c", 0.6055, 0.2106, 0.6344]], "relaxed_in": "r²SCAN+U (U = 1 eV on Cr)", "starting_structure": "a calculated one from the Alexandria database"}, "values": {"conductivity_W_per_m_K": 5.3, "conductivity_by_axis_W_per_m_K": {"a": 5.3, "b": 5.6, "c": 5.1}, "principal_conductivities_W_per_m_K": [4.7, 5.6, 5.7], "isotopically_pure_conductivity_W_per_m_K": 5.3, "conductivity_in_100_nm_grains_W_per_m_K": 3.8, "conductivity_by_axis_within_one_100_nm_grain_W_per_m_K": {"a": 3.8, "b": 4.2, "c": 3.5}, "frequency_below_which_heat_is_carried_in_100_nm_grains_cm-1": {"50%": 90, "90%": 184}, "percent_of_heat_by_the_lowest_three_branches_in_100_nm_grains": 70, "lattice_thermal_diffusivity_mm2_per_s": 1.6, "isochoric_heat_capacity_MJ_per_m3_K": 3.36, "heat_carriers": {"median_free_path_nm": 30, "median_speed_km_per_s": 3.8, "median_lifetime_ps": 7.9, "percent_of_heat_capacity_that_carries_half_the_heat": 0.55}, "frequency_below_which_heat_is_carried_cm-1": {"50%": 72, "90%": 155}, "percent_of_heat_by_frequency_cm-1": {"0 to 50": 28, "50 to 75": 25, "75 to 100": 17, "100 to 125": 14, "125 to 150": 6, "150 to 175": 3, "175 to 200": 2, "200 to 225": 1, "over 225": 5}, "percent_of_heat_by_branch": {"1": 25, "2": 31, "3": 23, "4": 6, "5": 5, "6": 2, "7 to 72": 9}, "modes_that_carry_the_most_heat": [{"branch": 3, "at": "q = (0, 0, 1/5)", "equivalent_wavevectors": 2, "frequency_cm-1": 46, "speed_km_per_s": 5.9, "lifetime_ps": 33, "percent_of_heat": 3.8}, {"branch": 2, "at": "q = (0, 1/7, 0)", "equivalent_wavevectors": 2, "frequency_cm-1": 36, "speed_km_per_s": 4.2, "lifetime_ps": 41, "percent_of_heat": 3.2}, {"branch": 3, "at": "q = (1/9, 0, 0)", "equivalent_wavevectors": 2, "frequency_cm-1": 51, "speed_km_per_s": 6.2, "lifetime_ps": 18, "percent_of_heat": 2.8}, {"branch": 2, "at": "q = (0, 0, 1/5)", "equivalent_wavevectors": 2, "frequency_cm-1": 29, "speed_km_per_s": 4.3, "lifetime_ps": 45, "percent_of_heat": 2.7}, {"branch": 2, "at": "q = (1/9, 1/7, 0)", "equivalent_wavevectors": 4, "frequency_cm-1": 49, "speed_km_per_s": 4.1, "lifetime_ps": 22, "percent_of_heat": 2.6}, {"branch": 2, "at": "q = (0, 1/7, 1/5)", "equivalent_wavevectors": 4, "frequency_cm-1": 48, "speed_km_per_s": 4.3, "lifetime_ps": 18, "percent_of_heat": 2.3}, {"branch": 2, "at": "q = (1/9, 0, 0)", "equivalent_wavevectors": 2, "frequency_cm-1": 31, "speed_km_per_s": 3.9, "lifetime_ps": 37, "percent_of_heat": 2.3}, {"branch": 3, "at": "q = (0, 1/7, 1/5)", "equivalent_wavevectors": 4, "frequency_cm-1": 68, "speed_km_per_s": 5.1, "lifetime_ps": 10, "percent_of_heat": 1.8}], "heat_capacity_weighted_anharmonic_linewidth_percent_of_frequency": 2.4, "cubic_forces_at_classical_thermal_displacements_percent_of_harmonic": 19, "four_phonon_percent_of_heat_carrying_phonons_scattering": 9, "tunnelling_percent_of_conductivity": 9}, "ground_state": {"method": "r²SCAN+U", "program": "dft", "energy_above_hull_meV_per_atom": 41, "magnetic_order": "ferrimagnetic", "kind_of_order_is_decided_in_this_method": false}, "notes_on_the_results": {"notes": ["The direction of the lowest principal value lies 39° from c.", "In r²SCAN+U the crystal has no gap, or one of under 0.1 eV. Heat that electrons carry, which is most of a good metal's, is left out, and so is their scattering of phonons. In our test, InAs, InSb and black phosphorus, whose calculated gaps are under 0.1 eV, came within 13% of their measured conductivities. Cu, TiC and θ-TaN came within 15% of the lattice's part in published calculations that have that scattering, but W was 4 times as high. Al was about 2 to 3.5 times as high as published even without it. TiN, HfN, TaC and NbC, which were checked for their high values, were 4 to 9 times as high as published lattice parts.", "The conductivity would be 10% higher without four-phonon scattering, and unchanged in the relaxation-time approximation.", "Our own correction for the longest sound waves, which phono3py's mesh samples poorly, gives 15% of the conductivity.", "The grains' walls are taken to scatter every phonon. The conductivity in grains includes 0.48 W/(m K) of tunnelling, which was calculated again with the walls' scattering added to the modes' widths. The values by axis within one grain include tunnelling.", "Tunnelling isn't calculated again for the mean values without four-phonon scattering and with one isotope of each element, but is held at 0.48 W/(m K).", "By the fitted force constants, the lowest optical mode at Γ is 88 cm⁻¹, moving the atoms mostly along a, with 44% of its kinetic energy on O, 24% on Cr, 19% on P and 13% on Cu; and the lowest mode of the waves that double the cell, at q = (0, 0, 1/2), is 58 cm⁻¹, moving the atoms mostly along a, with 43% of its kinetic energy on O, 28% on Cr (11% on Cr1 and 11% on Cr3) and 21% on P. A mode can be low because its atoms are heavy, so these shares needn't show which atom is held most loosely.", "A separate calculation of its harmonic spectrum, by frozen waves, found no imaginary mode at its own wavevectors.", "The remaining notes are on the crystal's structure and ground state.", "The magnetic order is undecided, since the lowest states are too close to rank with confidence.", "The crystal has moments on Cu, which has no U, and in our tests on such compounds so narrow a gap in r²SCAN+U was typically a seventh of HSE06's."]}, "run_times": {"this_property": ["Drawing of randomly displaced supercells: 4 s on 4 vCPUs (Intel Xeon).", "r²SCAN+U single point, 146 runs (spin-polarised): from 67 s (72 atoms, 36 k-points) to 11 min (120 atoms, 48 k-points) on 16 vCPUs, summing to 9.9 h.", "phono3py and FourPhonon, phonon Boltzmann transport with three-phonon scattering and randomly sampled four-phonon processes, after a fit of force constants to given forces (24 atoms, 315 three-phonon q-points): 25 min on 16 vCPUs (AMD EPYC).", "Together these used 164 vCPU-hours."]}}